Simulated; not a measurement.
{"formula": "Ag2NiGeS4", "space_group": "P1", "property": "infrared spectrum", "method": {"name": "r²SCAN, from the harmonic vibrations at Γ and the Born charges, with those charges from Berry phases, and with the electronic permittivity in PBEsol+U (U = 6.2 eV on Ni)", "program": "dft", "known_error": "In our tests of r²SCAN on 200 measured infrared and Raman lines of 41 crystals, half of the frequencies were within 1.6% and nine in ten within 7%, soft ones worst, but no intensity was compared with a measurement; none of those tests was on a magnet."}, "notes": ["By symmetry, the optical modes are 21A, seen in both Raman and infrared spectra.", "Only a few kinds of bond are examined in naming a mode's motion, so it may also stretch others.", "The lines are at their harmonic, transverse frequencies. Stability away from Γ wasn't calculated. Intensities are areas, averaged over directions and for a mole of the formula as it's written. A relative one has the largest as 100. Only the main shares of the kinetic energy are given.", "The remaining notes are on the crystal's structure and ground state.", "r²SCAN can choose the wrong magnetic order, or give one to a crystal that really has none."], "caution": "Some of these results are doubtful; see the notes after them.", "structure": {"cell": {"a": 5.57, "b": 5.733, "c": 6.434, "alpha": 65.39, "beta": 65.17, "gamma": 89}, "sites": [["Ag", "1a", 0, 0, 0], ["Ag", "1a", 0.2434, 0.7307, 0.5095], ["Ni", "1a", 0.4709, 0.5103, 0.0043], ["Ge", "1a", 0.7534, 0.2592, 0.4972], ["S", "1a", 0.129, 0.1624, 0.2597], ["S", "1a", 0.4332, 0.8983, 0.7351], ["S", "1a", 0.6402, 0.5928, 0.2361], ["S", "1a", 0.8236, 0.3782, 0.7605]], "relaxed_in": "r²SCAN", "starting_structure": "a calculated one from the Alexandria database"}, "values": {"infrared_active_lines": 21, "strongest_line_cm-1": 369, "its_intensity_km_per_mol": 361, "total_intensity_km_per_mol": 1732, "highest_polar_longitudinal_frequency_cm-1": 386, "lines": [{"frequency_cm-1": 34, "symmetry": "A", "relative_intensity": 0, "raman_active": true, "kinetic_energy": "Ag 81%"}, {"frequency_cm-1": 39, "symmetry": "A", "relative_intensity": 0, "raman_active": true, "kinetic_energy": "Ag 83%"}, {"frequency_cm-1": 59, "symmetry": "A", "relative_intensity": 0, "raman_active": true, "kinetic_energy": "Ag 90%"}, {"frequency_cm-1": 65, "symmetry": "A", "relative_intensity": 0, "raman_active": true, "kinetic_energy": "Ag 50%, Ni 23%"}, {"frequency_cm-1": 99, "symmetry": "A", "relative_intensity": 3, "raman_active": true, "kinetic_energy": "Ag 44%, Ni 22%, Ge 18%"}, {"frequency_cm-1": 101, "symmetry": "A", "relative_intensity": 3, "raman_active": true, "kinetic_energy": "Ag 45%, Ni 21%, Ge 19%"}, {"frequency_cm-1": 154, "symmetry": "A", "relative_intensity": 5, "raman_active": true, "kinetic_energy": "Ni 35%, Ge 28%, S 21%"}, {"frequency_cm-1": 161, "symmetry": "A", "relative_intensity": 2, "raman_active": true, "kinetic_energy": "Ni 37%, Ge 29%, S 21%"}, {"frequency_cm-1": 185, "symmetry": "A", "relative_intensity": 5, "raman_active": true, "kinetic_energy": "Ni 44%, S 25%, Ge 24%"}, {"frequency_cm-1": 214, "symmetry": "A", "relative_intensity": 33, "raman_active": true, "kinetic_energy": "S 81%"}, {"frequency_cm-1": 219, "symmetry": "A", "relative_intensity": 14, "raman_active": true, "kinetic_energy": "S 83%"}, {"frequency_cm-1": 226, "symmetry": "A", "relative_intensity": 23, "raman_active": true, "kinetic_energy": "S 83%"}, {"frequency_cm-1": 243, "symmetry": "A", "relative_intensity": 2, "raman_active": true, "kinetic_energy": "S 99%"}, {"frequency_cm-1": 268, "symmetry": "A", "relative_intensity": 9, "raman_active": true, "kinetic_energy": "S 92%"}, {"frequency_cm-1": 292, "symmetry": "A", "relative_intensity": 39, "raman_active": true, "kinetic_energy": "S 71%, Ni 22%", "motion": "stretches Ni–S"}, {"frequency_cm-1": 306, "symmetry": "A", "relative_intensity": 39, "raman_active": true, "kinetic_energy": "S 71%, Ni 22%", "motion": "stretches Ni–S"}, {"frequency_cm-1": 311, "symmetry": "A", "relative_intensity": 42, "raman_active": true, "kinetic_energy": "S 78%, Ni 20%", "motion": "stretches Ni–S"}, {"frequency_cm-1": 342, "symmetry": "A", "relative_intensity": 2, "raman_active": true, "kinetic_energy": "S 98%", "motion": "stretches Ge–S"}, {"frequency_cm-1": 361, "symmetry": "A", "relative_intensity": 88, "raman_active": true, "kinetic_energy": "S 73%, Ge 26%", "motion": "stretches Ge–S"}, {"frequency_cm-1": 369, "symmetry": "A", "relative_intensity": 100, "raman_active": true, "kinetic_energy": "S 75%, Ge 24%", "motion": "stretches Ge–S"}, {"frequency_cm-1": 371, "symmetry": "A", "relative_intensity": 70, "raman_active": true, "kinetic_energy": "S 73%, Ge 26%", "motion": "stretches Ge–S"}]}, "ground_state": {"method": "r²SCAN", "program": "dft", "energy_above_hull_meV_per_atom": 16, "magnetic_order": "antiferromagnetic"}, "notes_on_the_results": {"notes": ["HSE06 gave no electronic permittivity. The response to a field didn't converge with the k-points of our usual mesh, and no finer one was run. So PBEsol stood in for HSE06, with a U of 6.2 eV on Ni. In our tests PBEsol+U's value was 8 to 34% above HSE06's in seven magnets, and 81% in one with a narrow gap, so it doesn't compare well with another crystal's in HSE06.", "The second strongest line, at 361 cm⁻¹, is 88% as strong as the strongest, so a small error could make them change places.", "The Born charges, as means over directions and each element's atoms, are 1.02 for Ag, 1.41 for Ni, 3.14 for Ge and −1.65 for S. A line's dipole needn't follow from the mean Born charges, since their principal values run from 0.71 to 1.24 for Ag, from 0.64 to 2.43 for Ni and from −2.89 to −0.99 for S.", "The remaining notes are on the crystal's structure and ground state.", "The crystal's relaxation began in space group I-4 with 8 atoms in the primitive cell, and didn't keep that symmetry.", "Without a U, the gap in r²SCAN of a compound with moments on an open d shell can be several times too narrow."]}, "run_times": {"this_property": ["r²SCAN finite-difference Γ-point phonons with their ground state (16 atoms, 140 k-points, spin-polarised): 35 min on 16 vCPUs (Intel Xeon).", "r²SCAN single point with Berry-phase polarisation, 49 runs (16 atoms, 168 k-points, spin-polarised): 33 s to 3.1 min each on 16 vCPUs, summing to 88 min.", "HSE06 single point (16 atoms, 32 k-points, spin-polarised): 2.8 min on 16 vCPUs (Intel Xeon).", "HSE06 DFPT permittivity and Born charges with their ground state (16 atoms, 32 k-points, spin-polarised): 2.0 h on 32 vCPUs (Intel Xeon).", "PBEsol+U single point, 4 runs (16 atoms, spin-polarised): from 16 s (18 k-points, light settings) to 31 s (32 k-points) on 4 vCPUs, summing to 92 s.", "PBEsol+U single point (16 atoms, 140 k-points, spin-polarised): 49 s on 16 vCPUs (Intel Xeon).", "PBEsol+U search for the lowest filling of the orbitals, 2 runs (16 atoms, 12 k-points, spin-polarised, light settings): 33 to 37 s each on 4 vCPUs.", "PBEsol+U single point with band energies, 3 runs (16 atoms, 140 k-points, spin-polarised): from 19 s (bands at 15 k-points) to 63 s (bands at 44 k-points) on 16 vCPUs, summing to 2.2 min.", "PBEsol+U DFPT permittivity and Born charges with their ground state (16 atoms, 80 k-points, further k-points of its own for the field's response, spin-polarised): 15 min on 16 vCPUs (Intel Xeon).", "Together these used 103 vCPU-hours."]}}